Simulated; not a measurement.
{"formula": "Ca3WO6", "space_group": "R-3", "property": "point defect", "of": {"defect": "Sm on Ca's site"}, "method": {"name": "HSE06 supercell at one k-point, with the atoms held where r²SCAN left them after a search in PBEsol, and corrected for its size, with the 4f electrons of Sm held in the core, as many as Sm³⁺ has", "program": "VASP 6.6.1, with our DFT code for the band gap and the permittivities, and pydefect 0.10.1 for the correction", "known_error": "This sort of defect wasn't checked systematically, but donors' levels deeper than 0.1 eV were 0.3 eV from measured ones on average, and anion vacancies' 0.5 eV; any level at which the 4f shell of Sm gains or loses an electron is missing, and so is any charge that needs one."}, "notes": ["Charges from +1 to −1 were calculated, in a supercell of 80 atoms whose images lie 11.0 Å apart. There, at one mean-value k-point, away from Γ, VASP relaxed ten defect structures with PBEsol, and then, with r²SCAN, the best at each charge that the defect held. A relaxation stops, often at its first step in the second functional, once it is predicted to gain under 4 meV more in the first or 8 meV in the second, and that gain is counted. One that runs out of steps may have up to 50 meV left. The size correction (after Kumagai and Oba) uses a static permittivity of 12.3 to 14.2 by axis.", "Only the nearest neighbours are listed, so longer bonds may be left out.", "In such a compound of W, HSE06's gap may be too wide as well as too narrow, and the levels' depths err with it.", "The remaining notes are on the crystal's structure and ground state.", "In a wide-gap oxide of Ti, V, Nb, Ta, Mo or W, the gap in r²SCAN is typically 0 to 15% below the measured edge of absorption, by our tests."], "caution": "Some of these results are doubtful; see the notes after them.", "values": {"host_band_gap_eV": 4.88, "stable_charges": [1, 0], "further_charges_may_be_stable": true, "transition_levels": [{"charges": "+1/0", "above_valence_band_eV": 4.12, "below_conduction_band_eV": 0.75}]}, "structure": {"cell": {"a": 9.358, "c": 10.968}, "sites": [["Ca", "18f", 0.0415, 0.2697, 0.2057], ["W", "3a", 0, 0, 0], ["W", "3b", 0, 0, 0.5], ["O", "18f", 0.0261, 0.1773, 0.896], ["O", "18f", 0.0275, 0.1852, 0.4039]], "relaxed_in": "r²SCAN", "starting_structure": "a calculated one from the Alexandria database"}, "ground_state": {"method": "r²SCAN", "program": "our DFT code", "energy_above_hull_meV_per_atom": 0, "magnetic_order": "none"}, "notes_on_the_results": {"notes": ["VASP then ran HSE06 on two of the defect's structures and on the perfect cell, with the atoms held. Those are the states that were stable in r²SCAN or might become so, and the hybrid hasn't tested any other charge. The valence-band top is the perfect cell's highest level, moved by r²SCAN's step from its k-point to the true top, and the gap of 4.9 eV is HSE06's by our DFT code. These values leave out spin–orbit coupling, which narrows the ground state's gap by 0.07 eV.", "As the Fermi level rises through the gap, the defect's charge goes from +1 to 0. (+1/0) lies 4.12 eV above the valence-band top and 0.75 eV below the conduction-band bottom. No negative state was found to be stable in the gap (but no starting structure put a second electron into the first one's distortion).", "Counting from the valence-band top, the study from r²SCAN's energies, in the same gap, has (+1/0) at 3.76 eV. That study's energy at a charge of 0 isn't plain r²SCAN's, whose self-interaction tends to spread a carrier. The trapped electron's energy is taken from its orbital, as calculated in the same structure without that carrier.", "At a charge of +1, it has 6 O at 2.27 to 2.37 Å, where Ca had 6 O at 2.29 to 2.44 Å. At a charge of 0, with one unpaired electron and 82% of the atoms' spin on one W, it has 6 O at 2.28 to 2.39 Å, where Ca had 6 O at 2.29 to 2.44 Å.", "With self-interaction taken out, the study in r²SCAN traps an electron 1.11 eV from the conduction-band bottom, at a charge of 0. Methods can differ by half an eV or more on such a carrier, even on one structure.", "The 4f electrons of Sm are held in the core, so any band edge, level or trapping that they would bring is left out. At a charge of −1 the extra electrons spread widely from each of the search's usual starting structures that settled in PBEsol, whose conduction band lies too low. So four distorted starting structures were relaxed again at a k-point where that band lies 0.10 eV higher. None gave a settled structure with those electrons localised in the gap. A DX centre isn't ruled out."]}, "run_times": {"this_property": ["Our DFT code, r²SCAN single point (20 atoms, 54 k-points): 12 s on 4 vCPUs (AMD EPYC).", "Our DFT code, HSE06 single point with band energies (20 atoms, 3×3×3 k-mesh, bands at 2 k-points): 48 s on 16 vCPUs (AMD EPYC).", "Our DFT code, r²SCAN single point with band energies (20 atoms, 81 k-points, bands at 4 k-points): 12 s on 4 vCPUs (AMD EPYC).", "Our DFT code, r²SCAN DFPT Γ-point phonons, permittivity and Born charges with their ground state (20 atoms, 54 k-points, further k-points of its own for the field's response): 42 s on 16 vCPUs (AMD EPYC).", "pydefect, finite-size charge corrections, 18 runs: 2 to 4 s each on 4 vCPUs (Intel Xeon), summing to 50 s.", "Its runs, timed or not, include those on the perfect crystal, and the semilocal search for the defect's structures."]}}